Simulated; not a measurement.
{"formula": "Li2MgZnAs2", "space_group": "P-4m2", "property": "effective masses", "method": {"name": "r²SCAN without spin–orbit coupling or phonons, as the bare bands' conductivity masses, averaged over each edge's carriers at 300 K", "program": "The DFT code and BoltzTraP2 26.3.1", "known_error": "In our tests against HSE06 with spin–orbit coupling, r²SCAN's mean masses were 8% off for the electrons of 12 semiconductors and 13% off for the holes of nine, which were mostly too light."}, "notes": ["A carrier's mass is the harmonic mean over directions.", "The distance to the next band is the least at one k-point, among the states within 0.1 eV of the edge.", "Spin–orbit coupling splits a degenerate valence top, and can make the holes' density-of-states mass lighter.", "The remaining notes are on the crystal's structure and ground state.", "The gap in r²SCAN is typically 20 to 30% too narrow, by our tests."], "values": {"electron_mass_mₑ": 0.28, "electron_masses_by_direction_mₑ": {"in the ab plane": 0.26, "along c": 0.32}, "electron_density_of_states_mass_mₑ": 0.48, "effective_density_of_conduction_states_at_300_K_per_cm3": 8.2e+18, "conduction_bottom_at": "Γ", "distance_to_the_next_conduction_band_eV": 0.0, "hole_mass_mₑ": 0.48, "hole_masses_by_direction_mₑ": {"in the ab plane": 0.48, "along c": 0.5}, "hole_density_of_states_mass_mₑ": 1.6, "effective_density_of_valence_states_at_300_K_per_cm3": 5.2e+19, "valence_top_at": "Γ", "distance_to_the_next_valence_band_eV": 0.0}, "structure": {"cell": {"a": 4.269, "c": 6.041}, "sites": [["Li", "1a", 0, 0, 0], ["Li", "1c", 0.5, 0.5, 0.5], ["Mg", "1b", 0.5, 0.5, 0], ["Zn", "1d", 0, 0, 0.5], ["As", "2g", 0, 0.5, 0.2587]], "relaxed_in": "r²SCAN", "starting_structure": "a calculated one, made by putting other elements into a structure from the Materials Project or the Crystallography Open Database and relaxing it with the learned potential PET-OMat"}, "ground_state": {"method": "r²SCAN", "program": "dft", "energy_above_hull_meV_per_atom": 17, "magnetic_order": "none"}, "notes_on_the_results": {"notes": ["Two bands meet at the valence top, to within 5 meV."]}, "run_times": {"this_property": ["r²SCAN single point with band energies, 7 runs (6 atoms, 96 k-points): from 9 s (bands at 1 k-point) to 28 s (bands at 320 k-points) on 4 vCPUs (Intel Xeon), summing to 2.3 min.", "BoltzTraP2, band interpolation and Boltzmann transport (6 atoms, 5 bands, 725 irreducible k-points): 30 s on 4 vCPUs (AMD EPYC).", "Together these used 11 vCPU-minutes."]}}